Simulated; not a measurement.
{"subject": "Segregation of Ni in place of Al to the Σ7 (321)[-111] symmetric tilt boundary of NiAl (CsCl type)", "series": ["Guests in place of Al at the Σ7 (321)[-111] symmetric tilt boundary of NiAl (CsCl type), in which the guest changes", "Ni in place of Al at the grain boundaries of NiAl (CsCl type), in which the boundary changes"], "method": "Plane-wave PAW r²SCAN, at a cutoff of 480 eV, with no spin–orbit coupling, zero-point energy or entropy. The periodic cell has 204 sites and one guest for every 0.92 nm² of the boundary, 9.1 Å from its images. Its size is fixed, and its second boundary, whose atoms are held, is 13.2 Å away. The learned potential PET-MAD proposed forms at the boundary from 57 starts. r²SCAN relaxed 7 of those forms, mostly the likeliest to be lowest. The perfect crystal, in a cell of 128 sites, was searched likewise. A guest beside a vacancy wasn't tried, and a large one may lie lower there. Relaxations ran to 0.015 eV/Å, looser than the program's default, on 4 k-points with a Gaussian smearing of 0.25 eV. Each energy is a single point on 24 k-points, at a smearing of 0.15 eV, with a search for lower electronic states, extrapolated to no smearing. In those the program solves a few k-points and interpolates to the rest, which isn't its default, and the search's trials take a coarser mesh. The other cells' meshes are about as dense. The other methods are such single points on r²SCAN's lowest structures, scaled to their own volume of NiAl: PBEsol (360 eV, lengths × 0.9993) and RPBE (360 eV, lengths × 1.0186). Neighbours are an element's atoms up to 1.25 times as far as its nearest. A Bader charge is left out where the program warned that the basins are ill-defined. A segregation energy is a form's energy less that of the guest's lowest form in the perfect crystal, so a negative one means that the boundary binds it. Whether the guest would dissolve or precipitate isn't tested.", "known_errors": "In our tests on 6 cases in conducting compounds, twice the area moved the lowest segregation energy by 0.03 eV on average (3% of the mean size, and at most 0.05 eV), and the change in the work of separation by 0.02 eV on average (2% of the mean size, and at most 0.03 eV). Harder searches on other potentials found a form over 0.05 eV lower, in the bulk or at the boundary, in 1 of 20 random cases, and on the faces in 1 of 20. The wider cells were of NiAl, RuAl and TiN, the searches were in those, ZrN and TaN, and neither had a silicide or an antisite.", "lab_check": "Too few measurements could be compared to pass or fail our segregation energies in conducting compounds. Against the only one, a loosely measured free energy in NiAl, r²SCAN bound the guest too strongly, by 438% of the measured size.", "clean_boundary": {"method": "r²SCAN", "crystal": "CsCl type", "sigma": 7, "disorientation_deg": 38.21, "energy_J_m2": 1.101, "excess_volume_A": 0.23, "work_of_separation_J_m2": 3.0, "roomiest_hole_radius_A": 1.91, "roomiest_hole_radius_in_the_bulk_A": 1.6, "repeat_in_coincidence_cells": 1, "found_by": "A search of 787 trials on interatomic potentials, ranked by the learned PET-MAD, varied the grains' slide, the boundary's number of atoms and its repeat, at the crystal's composition. r²SCAN relaxed the lowest candidates, and this is the lowest of those that ended soundly, or the simplest that ties with it."}, "in_the_perfect_crystal": [{"form": "in place of Al", "r²SCAN": {"site_without_the_guest": {"neighbours": "8 Ni at a mean 2.48 Å and 6 Al at a mean 2.86 Å", "Voronoi_volume_A3": 11.7}, "guest_to_neighbours_A": {"Ni": [2.49, 2.49, 2.49, 2.49, 2.49, 2.49, 2.5, 2.5], "Al": [2.8, 2.8, 2.8, 2.8, 2.81, 2.81]}, "guest_Voronoi_volume_A3": 11.7, "largest_move_of_the_host_A": 0.06, "guest_Bader_charge_e": -0.22}}], "at_the_boundary": [{"form": "in place of Al, 2.1 Å from the plane", "such_places_per_nm2": 3.26, "r²SCAN": {"site_without_the_guest": {"neighbours": "7 Ni at a mean 2.46 Å and 6 Al at a mean 2.81 Å", "Voronoi_volume_A3": 11.9}, "guest_to_neighbours_A": {"Al": [2.44, 2.57, 2.69, 2.71, 2.82, 2.97], "Ni": [2.44, 2.46, 2.49, 2.52, 2.54, 2.54, 2.58]}, "guest_Voronoi_volume_A3": 11.7, "largest_move_of_the_host_A": 0.16, "guest_Bader_charge_e": -0.57, "segregation_energy_eV": -0.52}}, {"form": "in place of Al, 1.5 Å from the plane (the tightest site)", "such_places_per_nm2": 3.26, "r²SCAN": {"site_without_the_guest": {"neighbours": "7 Ni at a mean 2.41 Å and 5 Al at a mean 2.74 Å", "Voronoi_volume_A3": 11.3}, "guest_to_neighbours_A": {"Ni": [2.37, 2.37, 2.4, 2.46, 2.47, 2.49, 2.54], "Al": [2.47, 2.55, 2.55, 2.72, 2.84]}, "guest_Voronoi_volume_A3": 11.1, "largest_move_of_the_host_A": 0.47, "guest_Bader_charge_e": -0.71, "segregation_energy_eV": -0.45}}, {"form": "in place of Al, 0.5 Å from the plane", "such_places_per_nm2": 3.26, "r²SCAN": {"site_without_the_guest": {"neighbours": "7 Ni at a mean 2.47 Å and 6 Al at a mean 2.85 Å", "Voronoi_volume_A3": 12.1}, "guest_to_neighbours_A": {"Ni": [2.41, 2.43, 2.47, 2.48, 2.55, 2.59, 2.6], "Al": [2.45, 2.7, 2.75, 2.79, 2.82, 2.95]}, "guest_Voronoi_volume_A3": 11.9, "largest_move_of_the_host_A": 0.36, "guest_Bader_charge_e": -0.47, "segregation_energy_eV": -0.34}}, {"form": "in place of Al, 2.8 Å from the plane", "such_places_per_nm2": 3.26, "r²SCAN": {"site_without_the_guest": {"neighbours": "8 Ni at a mean 2.50 Å and 6 Al at a mean 2.87 Å", "Voronoi_volume_A3": 12.0}, "guest_to_neighbours_A": {"Ni": [2.46, 2.48, 2.52, 2.53, 2.56, 2.58, 2.66, 2.68], "Al": [2.61, 2.62, 2.66, 2.73, 2.89, 3.13]}, "guest_Voronoi_volume_A3": 12.1, "largest_move_of_the_host_A": 0.54, "segregation_energy_eV": -0.12}}, {"form": "in place of Al, 1.8 Å from the plane (the roomiest site)", "such_places_per_nm2": 3.26, "r²SCAN": {"site_without_the_guest": {"neighbours": "7 Ni at a mean 2.55 Å and 7 Al at a mean 2.99 Å", "Voronoi_volume_A3": 13.5}, "guest_to_neighbours_A": {"Ni": [2.49, 2.51, 2.52, 2.62, 2.62, 2.63, 2.69], "Al": [2.55, 2.65, 2.71, 2.82, 3.12, 3.17]}, "guest_Voronoi_volume_A3": 13.3, "largest_move_of_the_host_A": 0.16, "guest_Bader_charge_e": -0.28, "segregation_energy_eV": -0.09}}, {"form": "in place of Al, 2.8 Å from the plane", "such_places_per_nm2": 3.26, "r²SCAN": {"site_without_the_guest": {"neighbours": "8 Ni at a mean 2.48 Å and 6 Al at a mean 2.86 Å", "Voronoi_volume_A3": 11.7}, "guest_to_neighbours_A": {"Ni": [2.4, 2.48, 2.49, 2.51, 2.51, 2.52, 2.56, 2.58], "Al": [2.65, 2.66, 2.77, 2.86, 2.89, 2.92]}, "guest_Voronoi_volume_A3": 11.7, "largest_move_of_the_host_A": 0.11, "guest_Bader_charge_e": -0.27, "segregation_energy_eV": -0.06}}], "lowest_form": {"segregation_energy_eV": {"r²SCAN": -0.52, "PBEsol": -0.5, "RPBE": -0.46}, "agreement": "The methods agree on the sign. In r²SCAN, PBEsol and RPBE the boundary binds the guest. They span 0.06 eV, or 12% of the largest."}, "cohesion": {"method": "The cell is parted at the weakest cut that was found for the clean boundary (others may be as weak) by 13 Å of vacuum, with a dipole correction, and relaxed. The change in the work of separation is the guest's energy on the faces less that in its lowest form at the boundary (Rice and Wang's measure), so a positive one strengthens it and a negative one embrittles it. This is ideal brittle parting, with no plasticity, and it matters only as far as the guest gathers there. r²SCAN relaxed 5 of the potential's forms on the faces.", "lab_check": "Too few measurements could be compared to pass or fail our changes to cohesion in conducting compounds. r²SCAN had the right sign for 0 of 2 guests that mechanical tests find to strengthen NiAl's boundaries, or for 2 of 2 with the guest left where the cut finds it. No other compound was checked.", "with_the_guest_in_its_lowest_form_on_or_just_under_either_face": {"form": "in place of Al, 2.4 Å beneath the outermost plane of a face that ends in Al and Ni", "r²SCAN": {"site_without_the_guest": {"neighbours": "8 Ni at a mean 2.45 Å and 6 Al at a mean 2.88 Å", "Voronoi_volume_A3": 11.4}, "guest_to_neighbours_A": {"Ni": [2.32, 2.42, 2.43, 2.46, 2.49, 2.5, 2.51, 2.52], "Al": [2.66, 2.7, 2.77, 2.77, 2.99, 3.03]}, "guest_Voronoi_volume_A3": 11.3, "largest_move_of_the_host_A": 0.13, "guest_Bader_charge_e": -0.24, "change_in_work_function_eV": 0.0, "segregation_energy_eV": 0.06}, "change_in_work_of_separation_eV_per_guest": {"r²SCAN": 0.58, "PBEsol": 0.56, "RPBE": 0.53}, "at_this_coverage": {"r²SCAN": {"J_m2": 0.1, "percent_of_the_clean_work": 3.4}}, "agreement": "The methods agree on the sign. In r²SCAN, PBEsol and RPBE it raises the work of separation of the boundary. They span 0.05 eV, or 9% of the largest."}, "with_the_guest_left_where_that_cut_finds_it": "That cut misses the guest, which stays 1.4 Å under a face."}, "structure": {"about": "The lowest form at the boundary, relaxed in r²SCAN, in Å, from the guest outwards. The boundary is normal to z.", "cell": [[8.267, -6.186, 0.0], [6.614, 6.186, 0.0], [0.0, 0.0, 26.488]], "atoms": "Ni 0.00 0.00 0.00; Al -0.28 0.43 -2.38; Ni 0.75 1.75 1.52; Ni -2.46 0.00 -0.01; Ni -1.01 -1.77 -1.43; Ni -0.94 -0.48 2.29; Ni 0.64 -2.33 0.76; Ni 2.54 0.05 0.02; Al 1.44 -1.65 -1.34; Ni -1.04 2.19 -0.89; Al 1.51 -0.47 2.18; Al 1.43 2.12 -0.88; Al -1.70 1.72 1.45; Al -1.79 -2.25 0.75; Ni 2.26 0.46 -2.46; Ni -2.73 0.44 -2.51; Ni 0.55 -1.52 -3.54; Al 3.15 -2.26 0.75; Al 3.22 1.76 1.52; Al -0.15 3.92 0.76; Al -0.12 1.30 3.81; Al -0.13 -2.69 3.06; Al -3.41 -0.47 2.25; Al -0.17 -4.01 -0.96; Al -3.48 -1.76 -1.42; Ni 0.69 2.44 -3.32; Al -3.50 2.19 -0.98; Al -1.95 -1.57 -3.55; Ni 3.98 -1.70 -1.41; Ni 3.96 2.15 -0.85; Ni 2.35 1.28 3.80; Ni 4.01 -0.47 2.31; Ni 2.34 -2.67 3.02; Ni 0.69 -0.89 4.53; Ni 2.30 -4.02 -0.85; Ni -0.97 3.49 3.02; Ni 0.68 4.47 -1.41; Ni -2.64 3.88 0.74; Ni -2.60 1.29 3.78; Ni -0.90 -4.44 1.50; Ni -4.19 1.75 1.48; Ni -2.61 -2.67 3.03; Al -1.83 2.39 -3.81; Al 1.52 3.50 3.05; Al 3.00 -1.57 -3.53; Al 4.92 -0.02 0.10; Ni -4.30 -2.30 0.74; Al 1.57 -4.44 1.51; Ni -1.08 0.27 -4.83; Al 1.37 0.37 -4.76; Al -1.78 -0.91 4.57; Al -5.00 -0.01 0.08; Al -1.81 4.45 -1.42; Ni -0.96 -3.73 -3.42; Al 4.68 0.47 -2.52; Al 3.08 2.40 -3.87; Al 1.44 -3.79 -3.86; Al 3.16 -0.91 4.58; Al -3.44 3.50 3.04; Al -0.28 4.61 -3.56; Al -5.24 0.49 -2.53; Ni -4.42 -1.52 -3.56; Al -3.58 0.34 -4.81; Al -0.36 -2.03 -5.64; Ni -4.26 2.45 -3.52; Ni 3.85 0.26 -4.87; Ni 0.74 3.07 5.36; Ni 0.82 -6.17 0.02; Ni 0.71 -4.90 3.81; Ni -0.92 -3.11 5.36; Ni -0.95 0.82 6.14; Ni 0.60 -5.75 -2.50; Al 4.84 1.31 3.82; Ni -4.28 -0.90 4.55; Al 1.53 0.86 6.10; Al 1.55 -3.12 5.30; Ni 2.06 -1.99 -5.67; Ni -5.90 -0.47 2.30; Al -1.76 3.06 5.30; Al -5.08 1.31 3.81; Al -0.28 2.02 -6.30; Ni -2.90 -2.00 -5.68; Ni 5.50 -1.52 -3.56; Al 3.20 3.06 5.30; Al 6.51 -0.48 2.27; Al -0.14 5.26 4.58; Ni 2.24 1.98 -6.37; Al -3.43 0.86 6.09; Al -0.16 -1.37 6.91; Ni 0.51 -0.16 -7.08; Al 1.29 4.15 -5.65; Ni -1.25 4.20 -5.68; Ni -2.72 2.00 -6.34; Ni 5.64 -0.90 4.56; Ni 2.28 -1.34 6.86; Ni 4.01 0.82 6.14; Al -1.96 -0.20 -7.11; Ni 4.04 -3.11 5.35; Ni -2.68 -1.34 6.85; Al 4.59 -2.03 -5.65; Ni 0.59 -4.19 -6.36; Al 2.99 -0.21 -7.13; Ni -6.06 0.26 -4.87; Al 6.33 0.35 -4.80; Al -0.08 2.69 7.59; Al -0.13 -5.33 6.10; Al 4.69 2.02 -6.31; Ni -1.18 -2.42 -7.87; Ni 2.46 2.64 7.55; Ni -4.45 -0.17 -7.09; Ni -2.50 2.63 7.55; Ni 0.80 -3.55 7.55; Al 1.31 -2.41 -7.93; Ni 0.66 0.38 8.36; Al -5.23 2.02 -6.30; Ni -1.03 4.84 6.86; Al 4.80 -1.38 6.92; Al -1.73 -3.50 7.59; Ni -5.91 0.82 6.14; Al -1.82 0.28 8.44; Al -5.12 -1.38 6.92; Ni 0.47 3.75 -7.88; Ni -1.11 1.55 -8.67; Al 1.36 1.56 -8.65; Al 3.23 -3.50 7.59; Ni 5.47 -0.17 -7.09; Al -1.99 3.77 -7.93; Al 3.14 0.28 8.44; Al -3.65 -2.42 -7.93; Ni 3.78 -2.43 -7.88; Ni -4.30 0.38 8.36; Al -0.31 -0.66 -9.41; Al -3.60 1.57 -8.64; Ni 3.85 1.54 -8.67; Al 1.41 -1.76 9.37; Ni 2.17 -0.65 -9.42; Al -0.29 -4.62 -8.64; Ni -2.79 -0.64 -9.41; Al -6.93 -0.21 -7.13; Ni -0.99 2.16 9.68; Al 1.50 2.21 9.68; Ni -1.15 -1.82 9.83; Ni 2.20 -4.64 -8.67; Ni 5.62 0.38 8.37; Al -3.55 -1.76 9.37; Al -0.15 -3.98 9.68; Al -3.46 2.21 9.68; Al 4.65 -0.66 -9.42; Al -1.90 4.43 9.37; Ni 0.53 -2.86 -10.21; Ni 3.97 2.16 9.68; Ni 3.81 -1.82 9.83; Al -0.17 0.17 10.72; Al -0.30 3.33 -10.19; Ni 2.32 -4.03 9.68; Al -1.95 -2.85 -10.19; Ni 0.50 4.36 9.83; Al -5.27 -0.66 -9.42; Al -6.78 0.28 8.44; Ni 2.18 3.33 -10.21; Ni 2.26 0.20 10.75; Ni -1.14 5.54 -9.42; Ni 0.53 1.11 -10.92; Al 3.01 -2.86 -10.19; Ni -2.70 0.20 10.75; Ni -2.78 3.33 -10.21; Al -1.97 1.12 -10.96; Al 2.99 1.12 -10.96; Al 4.79 0.17 10.72; Ni -4.43 1.12 -10.92; Al 1.33 -1.10 -11.73; Ni -1.16 -1.10 -11.75; Al -5.13 0.17 10.72; Ni 0.55 2.34 11.82; Al 1.34 -5.06 -10.96; Al -1.92 2.39 11.82; Ni 5.49 1.12 -10.92; Ni 0.60 -5.99 10.75; Al -3.63 -1.10 -11.72; Ni 3.80 -1.10 -11.76; Al 3.04 2.39 11.82; Ni -1.10 -3.84 11.82; Al 1.38 -3.80 11.82; Ni 0.57 -1.49 12.39; Al -1.90 -1.54 12.29; Al 3.06 -1.54 12.29; Ni 0.49 5.08 -11.76; Ni -4.41 2.34 11.82; Ni -1.08 2.94 -12.51; Al 1.38 2.91 -12.49; Al -0.27 -3.28 -12.49; Al -1.98 5.08 -11.73; Ni 2.23 -3.25 -12.51; Al -0.25 4.65 12.29; Al -0.35 0.67 -13.15; Ni -2.73 -3.25 -12.51; Ni -4.39 -1.49 12.39; Al -3.58 2.91 -12.49; Ni 2.09 0.63 -13.22; Ni -2.87 0.63 -13.22; Ni 5.53 -1.49 12.39; Al 4.61 0.67 -13.15; Al -5.31 0.67 -13.15; Ni 0.44 -5.56 -13.22"}, "run_times": ["relaxations with the learned potential PET-MAD, which propose the guest's sites, 3 runs (128 to 204 atoms): 34 to 425 s each on 16 vCPUs (AMD EPYC).", "r²SCAN relaxation, 2 runs (128 atoms): 86 to 270 s each on 8 vCPUs (AMD EPYC).", "r²SCAN single point, with a search for lower electronic states, in the DFT code, 12 runs (128 to 204 atoms): 30 to 73 s each on one H200.", "r²SCAN single point, with a search for lower electronic states, in the DFT code (128 atoms): 240 s on 16 vCPUs (AMD EPYC).", "PBEsol stresses of the perfect crystal, for its lattice, in the DFT code (2 atoms): 5 s on 16 vCPUs (AMD EPYC).", "PBEsol single point, with a search for lower electronic states, in the DFT code, 6 runs (128 to 204 atoms): 22 to 35 s each on one H200.", "PBEsol single point, with a search for lower electronic states, in the DFT code (128 atoms): 56 s on 16 vCPUs (AMD EPYC).", "RPBE stresses of the perfect crystal, for its lattice, in the DFT code (2 atoms): 7 s on 16 vCPUs (AMD EPYC).", "RPBE single point, with a search for lower electronic states, in the DFT code, 6 runs (128 to 204 atoms): 25 to 34 s each on one H200.", "RPBE single point, with a search for lower electronic states, in the DFT code (128 atoms): 88 s on 16 vCPUs (AMD EPYC).", "r²SCAN relaxation, 8 runs (204 atoms): 14 to 34 s each on one H200.", "r²SCAN relaxation, 10 runs (204 atoms): 212 to 550 s each on 16 vCPUs (AMD EPYC)."]}